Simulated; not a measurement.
{"formula": "Li2CaThCl8", "space_group": "P-1", "property": "effective masses", "method": {"name": "r²SCAN+rVV10 without spin–orbit coupling or phonons, as the bare bands' conductivity masses, averaged over each edge's carriers at 300 K", "program": "The DFT code and BoltzTraP2 26.3.1"}, "notes": ["A carrier's mass is the harmonic mean over directions.", "The distance to the next band is the least at one k-point, among the states within 0.1 eV of the edge.", "A density-of-states mass gives the effective density of states at 300 K, and can lie under the conductivity mass where a band isn't parabolic.", "Values are capped at 50 mₑ. A heavier mass is only rough, and the interpolation's noise can make it far too light.", "In reality an actinide's 5f bands are much changed by spin–orbit coupling and by correlation, which are left out, so the figures for any edge that is made of them are only a rough guide.", "Coordinates of k are in the reciprocal axes of the conventional cell.", "The remaining notes are on the crystal's structure and ground state.", "The gap of a halide in r²SCAN+rVV10 is typically 25 to 35% too narrow, by our tests."], "caution": "Some of these results are doubtful; see the notes after them.", "values": {"electron_mass_mₑ": "over 50", "electron_masses_by_direction_mₑ": {"at 6° from [01−1]": 45, "at 9° from [011]": "over 50", "at 3° from the normal to the bc plane": "over 50"}, "electron_density_of_states_mass_mₑ": 22, "effective_density_of_conduction_states_at_300_K_per_cm3": 2.6e+21, "conduction_bottom_at": "zone-boundary point k = (0.5, −0.5, 0.5)", "distance_to_the_next_conduction_band_eV": 0.04, "hole_mass_mₑ": 7.6, "hole_masses_by_direction_mₑ": {"at 16° from b": 3.5, "at 17° from the normal to the bc plane": 11, "at 7° from the normal to the ab plane": "over 50"}, "hole_density_of_states_mass_mₑ": 8.3, "effective_density_of_valence_states_at_300_K_per_cm3": 6e+20, "valence_top_at": "Γ", "distance_to_the_next_valence_band_eV": 0.09}, "structure": {"cell": {"a": 6.371, "b": 6.498, "c": 8.333, "alpha": 106.6, "beta": 89.86, "gamma": 101.66}, "sites": [["Li", "2i", 0.4518, 0.634, 0.1709], ["Ca", "1a", 0, 0, 0], ["Th", "1b", 0, 0, 0.5], ["Cl", "2i", 0.1097, 0.7632, 0.6909], ["Cl", "2i", 0.1082, 0.7488, 0.1978], ["Cl", "2i", 0.3912, 0.2534, 0.5546], ["Cl", "2i", 0.3918, 0.2565, 0.0521]], "relaxed_in": "r²SCAN+rVV10", "starting_structure": "a calculated one from the Alexandria database"}, "ground_state": {"method": "r²SCAN+rVV10", "program": "dft", "energy_above_hull_meV_per_atom": 74, "magnetic_order": "none"}, "notes_on_the_results": {"notes": ["Electrons, whose edge lies at the zone-boundary point k = (0.5, −0.5, 0.5): 44.8 mₑ at 6° from [01−1], 75 at 9° from [011] and 280 at 3° from the normal to the bc plane, with a harmonic mean of 76. Their density-of-states mass, with all bands and valleys, is 21.9 mₑ. At the edge's own wavevector, the next band lies 0.06 eV higher. Among the states within 0.1 eV of the edge, that vertical distance falls to about 0.04 eV.", "Holes, whose edge lies at Γ: 3.52 mₑ at 16° from b, 10.7 at 17° from the normal to the bc plane and 57 at 7° from the normal to the ab plane, with a harmonic mean of 7.59. Their density-of-states mass, with all bands and valleys, is 8.30 mₑ. At the edge's own wavevector, the next band lies 0.29 eV lower. Among the states within 0.1 eV of the edge, that vertical distance falls to about 0.09 eV.", "HSE06 puts the conduction bottom at zone-boundary point k = (0, 0.5, 0), so the electrons' masses may differ from these."], "on_the_method": {"known_error": "We have no test on bands as narrow as its electrons' and holes', whose masses depend strongly on the functional, and whose real carriers often hop as small polarons."}}, "run_times": {"this_property": ["r²SCAN+rVV10 single point with band energies, 4 runs (12 atoms, 40 k-points): from 6 s (bands at 99 k-points) to 16 s (bands at 320 k-points) on 16 vCPUs, summing to 45 s.", "BoltzTraP2, band interpolation and Boltzmann transport (12 atoms, 12 bands, 362 irreducible k-points): 6 s on 4 vCPUs (Intel Xeon).", "Together these used 12 vCPU-minutes."]}}